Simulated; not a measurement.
{"formula": "LiFeGe2O6", "space_group": "C2/c", "property": "magnetocrystalline anisotropy and orbital moments", "method": {"name": "r²SCAN with spin–orbit coupling, in the projected form, by second variation", "program": "dft", "known_error": "On insulators with first-row d³ or high-spin d⁵ ions in our tests, it missed the measured anisotropy by up to 0.35 meV per magnetic atom. On eight of those in the DFT code, second variation missed by up to 0.13 meV, which was half of that crystal's measured value, and gave the wrong sign for one with a tiny anisotropy. r²SCAN has no unique form for spins that can tilt. On 60 random magnets with small cells, in the DFT code but with older PAW data and coarser k-meshes, the spin–orbit part in its multicollinear form, which we trust less, differed from the projected form's by a median of 21%, and had the other sign for 6. In the projected form, second variation came within 10% of self-consistent runs for 56 of the 58 of those that had both."}, "notes": ["The anisotropy is for 0 K, and includes the dipolar energy. We haven't tested the orbital moments against measurements.", "An element's sites are numbered as they come in the structure.", "The remaining notes are on the crystal's structure and ground state.", "In our tests on oxides, the gap in r²SCAN with a U missed measured ones by 0.5 eV on average, and was about as often too wide as too narrow.", "r²SCAN+U can choose the wrong magnetic order, or give one to a crystal that really has none."], "caution": "Some of these results are doubtful; see the notes after them.", "values": {"anisotropy_constant_MJ_per_m3": 0.047, "anisotropy_energy_meV_per_magnetic_atom": 0.032, "easy_axis": "[1 0 0.53]", "hard_axis": "b", "direction_is_clear_of_the_known_error": false, "orbital_moments_μB": {"spins along [1 0 0.53]": {"Fe": 0.014}, "spins along [−0.04 0 1]": {"Fe": 0.015}}}, "structure": {"cell": {"a": 9.68, "b": 8.848, "c": 5.223, "beta": 102.96}, "sites": [["Li", "4e", 0, 0.2361, 0.25], ["Fe", "4e", 0, 0.6019, 0.25], ["Ge", "8f", 0.2009, 0.0921, 0.7812], ["O", "8f", 0.1124, 0.4183, 0.1263], ["O", "8f", 0.1226, 0.2534, 0.63], ["O", "8f", 0.1402, 0.0639, 0.0735]], "relaxed_in": "r²SCAN+U (U = 2.5 eV on Fe)", "starting_structure": "a calculated one from the Materials Project"}, "ground_state": {"method": "r²SCAN+U", "program": "dft", "energy_above_hull_meV_per_atom": 13, "magnetic_order": "antiferromagnetic"}, "notes_on_the_results": {"notes": ["In the calculated order, spins are opposed in all of the Fe–Fe pairs at 3.17 Å. The real crystal's pattern can be another.", "Spin–orbit coupling is added to the collinear state by second variation. In r²SCAN the spin moments within atomic spheres are Fe ±3.90, O2 ±0.13 μB. This calculation leaves out the U, so its moments and gap differ from the ground state's. Without spin–orbit coupling, and on a rough k-mesh, the gap is about 2.0 eV.", "The easiest direction comes out as [1 0 0.53]. Spins along [−0.04 0 1] cost 0.0317 meV per magnetic atom more, and along b, the hardest, 0.0693. The barrier between the first two is K = 0.047 MJ/m³, to within about 0.001 from the k-points and their smearing. K is less than semilocal functionals usually miss by in an insulator, so which direction is easier isn't settled.", "In meV per magnetic atom, the energy along [−0.04 0 1] less that along [1 0 0.53] is made of −0.0053 from spin–orbit coupling in second variation and +0.0369 from the dipolar fields between the atoms (without a sample's shape). Half the change in each element's spin–orbit energy is Li +0.0000, Fe −0.0200, Ge +0.0080, O +0.0081. That splits what two elements cause together equally between them, and would add up to the first part if second order were exact.", "Orbital moments are means over a site's atoms, projected on orthogonalised (Löwdin) atomic orbitals, in second variation, and positive where parallel to the atom's spin.", "The elements' parts nearly cancel, so second variation may be far off a self-consistent result.", "The dipolar part is summed over the spin density of the run without spin–orbit coupling. It leaves out each atom's field on itself, taking an atom to be all the points that lie nearest to it. With touching spheres as the atoms, it would be +0.0395 meV per magnetic atom, in place of +0.0369.", "In its projected form, r²SCAN sees the spin density only along the direction that is being tested, so a tilt of the spins away from that direction has no exchange field.", "The finest k-mesh has 432 points, with a smearing of 0.05 eV. The directions are compared by their free energies at that smearing. The PAW data and the cutoff, of 594 eV, are the defaults of the DFT code.", "The remaining notes are on the crystal's structure and ground state.", "Another structure of this formula, a measured one (COD 9013617) in space group P2_1/c, lies 5 meV per atom below the crystal."]}, "run_times": {"this_property": ["r²SCAN single point (20 atoms, 54 k-points, spin-polarised): 80 s on 4 vCPUs (Intel Xeon).", "NumPy and SciPy, dipolar sum over the spin density: 34 s on 4 vCPUs (Intel Xeon).", "r²SCAN single point with force-theorem magnetic anisotropy, continued from the converged state (20 atoms, 54 k-points, 432-point k-mesh for the non-self-consistent bands, spin-polarised): 12 min on 4 vCPUs (Intel Xeon).", "Together these used 54 vCPU-minutes."]}}